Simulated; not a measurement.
{"formula": "Ni9Pt2Cu", "space_group": "P4/mmm", "property": "relaxed structure and formation energy", "method": {"name": "r²SCAN", "program": "dft", "known_error": "On magnetic metals in our tests, it missed measured formation enthalpies by 0.08 eV per atom and volumes by 2% on average. Its competing phases and elements may have used any of our builds. Put on one zero, their energies agreed within 0.13 meV per atom in nine of ten, but about one magnetic run in fifty ended in another state."}, "notes": ["A learned potential took the relaxation's first steps, and DFT finished it. No distortion of lower symmetry was looked for, except any that an order of spins or orbitals brings, so the crystal may be unstable against one.", "The values with spin–orbit coupling rest on a further run, with no atom moved and the spins started along c. All the others leave it out.", "The hull is built from a list of measured and predicted phases of these elements, in the same method. Most of those were relaxed by a learned potential and then loosely by DFT, which in a few left the potential's cell as it was.", "In our tests the cohesive energies of 22 transition metals missed by 0.4 eV per atom on average, and a compound carries its elements' errors in proportion.", "The states at the Fermi level are averaged over about 0.1 eV.", "A label such as Ni1 counts that element's sites, in the structure's order.", "The formation energy is relative to ferromagnetic fcc Ni, fcc Pt and fcc Cu.", "Our list of phases has no other structure of this formula, so none was compared.", "r²SCAN can give a metal moments that are too large, or that the real one lacks, and can choose the wrong order."], "structure": {"cell": {"a": 3.6, "c": 10.646}, "sites": [["Ni", "1a", 0, 0, 0], ["Ni", "2e", 0, 0.5, 0.5], ["Ni", "2g", 0, 0, 0.3293], ["Ni", "4i", 0, 0.5, 0.1588], ["Pt", "2h", 0.5, 0.5, 0.3285], ["Cu", "1c", 0.5, 0.5, 0]], "relaxed_in": "r²SCAN", "before_relaxation": {"source": "a calculated one from the Alexandria database", "space_group": "P4/mmm", "cell": {"a": 3.633, "c": 10.783}, "sites": [["Ni", "1a", 0, 0, 0], ["Ni", "2e", 0, 0.5, 0.5], ["Ni", "2g", 0, 0, 0.3292], ["Ni", "4i", 0, 0.5, 0.1593], ["Pt", "2h", 0.5, 0.5, 0.3292], ["Cu", "1c", 0.5, 0.5, 0]]}}, "values": {"formation_energy_eV_per_atom": -0.039, "energy_above_hull_meV_per_atom": 29, "cohesive_energy_eV_per_atom": 4.8, "band_gap_eV": 0.0, "states_at_fermi_level_per_eV_per_atom": 1.1, "unenhanced_sommerfeld_coefficient_mJ_per_K2_per_mol_of_atoms": 2.58, "density_g_per_cm3": 11.82, "volume_Å3_per_atom": 11.5, "magnetic_order": "ferromagnetic", "kind_of_order_is_decided_in_this_method": true, "net_moment_μB_per_formula_unit": 7.41, "formation_energy_with_spin_orbit_eV_per_atom": -0.038, "band_gap_with_spin_orbit_eV": 0.0, "states_at_fermi_level_with_spin_orbit_per_eV_per_atom": 1.11, "dimensions_of_bonding": 3, "is_polar": false, "nearest_neighbours_Å": {"Ni–Cu": 2.47, "Ni–Ni": 2.47, "Ni–Pt": 2.55}, "neighbours": {"Ni1": "8 Ni at 2.47 Å and 4 Cu at 2.55 Å [cuboctahedron]", "Ni2": "8 Ni (4 at 2.55 and 4 at 2.56 Å) and 4 Pt at 2.56 Å [cuboctahedron]", "Ni3": "4 Pt at 2.55 Å and 8 Ni at 2.56 Å [cuboctahedron]", "Ni4": "8 Ni (2 at 2.47, 4 at 2.55 and 2 at 2.56 Å), 2 Cu at 2.47 Å and 2 Pt at 2.55 Å [cuboctahedron]", "Pt": "12 Ni (8 at 2.55 and 4 at 2.56 Å) [cuboctahedron]", "Cu": "12 Ni (8 at 2.47 and 4 at 2.55 Å) [cuboctahedron]"}, "shortest_distances_of_other_pairs_Å": {"Pt–Cu": 3.5, "Pt–Pt": 3.6, "Cu–Cu": 3.6}, "lowest_mixture_of_other_formulas": [{"formula": "Ni3Pt", "space_group": "Pm-3m", "share_of_atoms": 0.556, "formation_energy_eV_per_atom": -0.09, "structure_is_from": "the Materials Project"}, {"formula": "Ni", "share_of_atoms": 0.333}, {"formula": "PtCu3", "space_group": "Pm-3m", "share_of_atoms": 0.111, "formation_energy_eV_per_atom": -0.158, "structure_is_from": "the Materials Project"}], "energy_above_that_mixture_meV_per_atom": 29}, "run_times": {"relaxation_and_ground_state": ["The learned potential PET-OMat, first guess at the structure, which DFT may not use (12 atoms): 8 s on 4 vCPUs (Intel Xeon).", "r²SCAN single point, 20 runs (12 atoms): from 15 s (256 k-points, light settings) to 87 s (256 k-points, spin-polarised, light settings) on 4 vCPUs (Intel Xeon), summing to 11 min.", "r²SCAN single point, 16 runs (spin-polarised): from 14 s (12 atoms, 600 k-points) to 2.5 min (24 atoms, 128 k-points, light settings) on 16 vCPUs, summing to 18 min.", "r²SCAN relaxation, 5 runs (spin-polarised): from 13 s (12 atoms, 300 k-points, 5 steps) to 85 s (24 atoms, 144 k-points, 6 steps) on 16 vCPUs, summing to 3.3 min.", "r²SCAN single point, 4 runs (24 atoms, 128 k-points, spin-polarised, light settings): 66 s to 16 min each on 16 vCPUs (AMD EPYC), summing to 33 min.", "r²SCAN single point with band energies (12 atoms, 784 k-points, bands at 164 k-points, spin-polarised): 35 s on 16 vCPUs (Intel Xeon).", "r²SCAN single point with density of states (12 atoms, 128 k-points, 1,024-point k-mesh for the density of states, spin-polarised): 18 s on 16 vCPUs (Intel Xeon).", "r²SCAN+SOC single point with density of states (12 atoms, 128 k-points, 1,024-point k-mesh for the density of states): 82 s on 16 vCPUs (Intel Xeon).", "Together these used 16 vCPU-hours."]}}